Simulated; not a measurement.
{"formula": "TiPd9Sn2", "space_group": "P4/mmm", "property": "electric field gradients and quadrupole couplings", "method": {"name": "r²SCAN", "program": "our DFT code", "known_error": "In our tests on 74 crystals, 83 quadrupole couplings of various elements lay typically 10% from the measured ones, and within 25% four times in five, though small ones can be far off."}, "notes": ["The gradients are for atoms at rest. Vzz is the tensor's principal value of largest size. A coupling is the size of eQVzz/h, for the isotope's tabulated quadrupole moment Q (Stone, IAEA, INDC(NDS)-0833, 2021). A site's number counts its element's sites in the structure's order.", "Spin–orbit coupling is left out, which can move the gradients at and beside Sn. In our tests it moved some heavy elements' by next to nothing, and Bi's in Bi₂Se₃ by over half."], "caution": "Some of these results are doubtful; see the notes after them.", "values": {"sites": {"Ti": {"Vzz_1e21_V_per_m2": 0.62, "asymmetry": 0.0, "Vzz_axis": "along c", "isotope": "49Ti", "quadrupole_coupling_size_MHz": 3.7, "highest_NQR_line_MHz": 0.793}, "Pd1": {"Vzz_1e21_V_per_m2": -7.8, "asymmetry": 0.0, "isotope": "105Pd", "quadrupole_coupling_size_MHz": 124, "highest_NQR_line_MHz": 37.3}, "Pd2": {"Vzz_1e21_V_per_m2": -9.19, "asymmetry": 0.07, "isotope": "105Pd", "quadrupole_coupling_size_MHz": 147, "highest_NQR_line_MHz": 44.0}, "Pd3": {"Vzz_1e21_V_per_m2": -8.62, "asymmetry": 0.0, "isotope": "105Pd", "quadrupole_coupling_size_MHz": 137, "highest_NQR_line_MHz": 41.2}, "Pd4": {"Vzz_1e21_V_per_m2": -8.77, "asymmetry": 0.18, "isotope": "105Pd", "quadrupole_coupling_size_MHz": 140, "highest_NQR_line_MHz": 41.7}, "Sn": {"Vzz_1e21_V_per_m2": 0.64, "asymmetry": 0.0}}}, "structure": {"cell": {"a": 3.969, "c": 11.877}, "sites": [["Ti", "1a", 0, 0, 0], ["Pd", "1c", 0.5, 0.5, 0], ["Pd", "2e", 0, 0.5, 0.5], ["Pd", "2h", 0.5, 0.5, 0.3301], ["Pd", "4i", 0, 0.5, 0.158], ["Sn", "2g", 0, 0, 0.3305]], "relaxed_in": "r²SCAN", "starting_structure": "a calculated one from the Alexandria database"}, "ground_state": {"method": "r²SCAN", "program": "our DFT code", "energy_above_hull_meV_per_atom": 0, "magnetic_order": "none"}, "notes_on_the_results": {"notes": ["The gradient at Pd1, Pd2, Pd3 and Pd4 is what is left of large parts that cancel. In our repeats of gradients over 0.3 × 10²¹ V/m² that passed our other checks, our DFT code's and VASP's sizes differed by over a quarter at 3 of 36 sites of Pd and 12 of 55 of Pt.", "At Pd1, Pd2, Pd3, Pd4 and Sn, a coarser mesh of k-points may change the gradient by up to a quarter, or by 0.04 × 10²¹ V/m² where it is small."]}, "run_times": {"this_property": ["Our DFT code, r²SCAN single point with electric field gradients (12 atoms, 1,014 k-points): 15 s on 16 vCPUs (AMD EPYC).", "Our DFT code, r²SCAN single point with electric field gradients (12 atoms, 486 k-points): 30 s on 4 vCPUs (AMD EPYC).", "Together these used 6.0 vCPU-minutes."]}}